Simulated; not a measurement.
{"formula": "LiBa4Ga5Se12", "space_group": "P-42_1c", "property": "the gap and the moments in HISS, a hybrid with two range separations", "method": {"name": "a middle-range hybrid, starting from the crystal as relaxed in r²SCAN+rVV10", "program": "dft", "run_in": "HISS", "in_general": "HISS has exact exchange only at middle range (Lucero et al., 2012). Spin–orbit coupling and zero-point motion are left out. Allowing for those, in our tests it usually beat HSE06 in main-group semiconductors above 1.5 eV (tetrahedral ones mostly within 0.3), copper and silver halides, and wide-gap ionic crystals, though there it stays too narrow. Narrower gaps were too wide, and transition-metal oxides' by up to 3 eV. The DFT code gives the levels and the moments, and our own scripts find the band edges among them.", "caveats": ["The authors of HISS fitted its three parameters partly to the band gaps of a small set of solids, and this crystal may have been among them."]}, "notes": ["The DFT code calculated the crystal as relaxed in r²SCAN+rVV10, with no atom moved, in HISS, which has exact exchange only at middle range, on PBE: at most 36%, where two electrons are 0.8 Å apart, and none where they meet or are far apart."], "structure": {"cell": {"a": 13.612, "c": 6.525}, "sites": [["Li", "2a", 0, 0, 0], ["Ba", "8e", 0.0209, 0.3062, 0.0498], ["Ga", "2b", 0, 0, 0.5], ["Ga", "8e", 0.1431, 0.7557, 0.5527], ["Se", "8e", 0.0136, 0.6418, 0.5485], ["Se", "8e", 0.095, 0.9032, 0.7355], ["Se", "8e", 0.197, 0.7938, 0.2099]], "relaxed_in": "r²SCAN+rVV10", "starting_structure": "a measured one from the Crystallography Open Database"}, "values": {"band_gap_by_HISS_in_eV": 3.34, "excess_of_the_least_direct_gap_over_the_band_gap_by_HISS_in_eV": 0}, "notes_on_the_results": {"notes": ["Band gap (HISS): 3.34 eV, direct, at Γ. r²SCAN+rVV10's own gap is 2.43 eV, and direct."]}, "run_times": {"this_calculation": ["HISS single point with band energies (44 atoms, 4 k-points, bands at 6 k-points): 8.9 min on 32 vCPUs (AMD EPYC)."]}}